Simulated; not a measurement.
{"formula": "La6IrTe2", "space_group": "P-62m", "property": "relaxed structure and formation energy", "method": {"name": "r²SCAN+rVV10", "program": "dft", "known_error": "On compounds with a large volume per atom in our tests, it missed measured formation enthalpies by 0.06 eV per atom and volumes by 1.7% on average. Its competing phases and elements may have used any of our builds. Put on one zero, their energies agreed within 0.13 meV per atom in nine of ten, but about one magnetic run in fifty ended in another state."}, "notes": ["A learned potential took the relaxation's first steps, and DFT finished it. No distortion of lower symmetry was looked for, except any that an order of spins or orbitals brings, so the crystal may be unstable against one.", "The values with spin–orbit coupling rest on a further run, with no atom moved and the spins started along c. All the others leave it out.", "The hull is built from a list of measured and predicted phases of these elements, in the same method. Most of those were relaxed by a learned potential and then loosely by DFT, which in a few left the potential's cell as it was.", "In our tests the cohesive energies of 22 transition metals missed by 0.4 eV per atom on average, and a compound carries its elements' errors in proportion.", "The states at the Fermi level are averaged over about 0.1 eV.", "A label such as La1 counts that element's sites, in the structure's order.", "The formation energy is relative to double hcp La, fcc Ir and trigonal Te.", "Our list of phases has no other structure of this formula, so none was compared."], "caution": "Some of these results are doubtful; see the notes after them.", "structure": {"cell": {"a": 8.809, "c": 4.073}, "sites": [["La", "3f", 0.4118, 0, 0], ["La", "3g", 0.7597, 0, 0.5], ["Ir", "1a", 0, 0, 0], ["Te", "2d", "1/3", "2/3", 0.5]], "relaxed_in": "r²SCAN+rVV10", "before_relaxation": {"source": "a calculated one from the Alexandria database", "space_group": "P-62m", "cell": {"a": 8.848, "c": 4.073}, "sites": [["La", "3f", 0.413, 0, 0], ["La", "3g", 0.7587, 0, 0.5], ["Ir", "1a", 0, 0, 0], ["Te", "2d", "1/3", "2/3", 0.5]]}}, "values": {"formation_energy_eV_per_atom": -1.035, "energy_above_hull_meV_per_atom": 12, "cohesive_energy_eV_per_atom": 5.26, "band_gap_eV": 0.0, "states_at_fermi_level_per_eV_per_atom": 0.7, "unenhanced_sommerfeld_coefficient_mJ_per_K2_per_mol_of_atoms": 1.66, "density_g_per_cm3": 7.77, "volume_Å3_per_atom": 30.42, "magnetic_order": "ferromagnetic", "kind_of_order_is_decided_in_this_method": false, "net_moment_μB_per_formula_unit": 0.45, "formation_energy_with_spin_orbit_eV_per_atom": -1.027, "band_gap_with_spin_orbit_eV": 0.0, "states_at_fermi_level_with_spin_orbit_per_eV_per_atom": 0.76, "dimensions_of_bonding": 3, "is_polar": false, "nearest_neighbours_Å": {"La–Ir": 2.94, "La–Te": 3.35}, "neighbours": {"La1": "4 Te at 3.35 Å, 1 Ir at 3.63 Å and 6 La (2 at 3.68 and 4 at 3.76 Å)", "La2": "2 Ir at 2.94 Å (88° apart), 2 Te at 3.42 Å and 8 La (2 at 3.67, 2 at 3.68 and 4 at 3.76 Å)", "Ir": "9 La (6 at 2.94 and 3 at 3.63 Å)", "Te": "9 La (6 at 3.35 and 3 at 3.42 Å)"}, "lowest_mixture_of_other_formulas": [{"formula": "La2Te", "space_group": "I4/mmm", "share_of_atoms": 0.556, "formation_energy_eV_per_atom": -1.236, "structure_is_from": "Alexandria"}, {"formula": "La7Ir3", "space_group": "P6_3mc", "share_of_atoms": 0.37, "formation_energy_eV_per_atom": -0.604, "structure_is_from": "the Materials Project"}, {"formula": "LaTe", "space_group": "Fm-3m", "share_of_atoms": 0.074, "formation_energy_eV_per_atom": -1.842, "structure_is_from": "the Materials Project"}], "energy_above_that_mixture_meV_per_atom": 12}, "notes_on_the_results": {"notes": ["Through its 4 Te, La1 shares edges with 8 La, and corners with 16 La (La–Te–La 67 to 143°). Through its 2 Te, La2 shares edges with 2 La, and corners with 12 La (La–Te–La 67 to 143°). That count leaves out Ir.", "The relaxed crystal is itself among the listed phases, one from Alexandria.", "The magnetic order is undecided, since the lowest states are too close to rank with confidence. DFT often gives a metal weak moments that the real one lacks, so this one's may not be real.", "In its magnetic order, a distortion shifts atoms by up to 0.01 Å, which is averaged out in the structure that is given."]}, "run_times": {"relaxation_and_ground_state": ["The learned potential PET-MAD, first guess at the structure, which DFT may not use (9 atoms): 17 s on 4 vCPUs (AMD EPYC).", "r²SCAN+rVV10 single point, 8 runs (9 atoms): from 22 s (144 k-points, spin-polarised, light settings) to 97 s (54 k-points, spin-polarised) on 4 vCPUs, summing to 8.2 min.", "r²SCAN+rVV10 single point, 5 runs (spin-polarised): from 17 s (18 atoms, 80 k-points, light settings) to 1.9 min (9 atoms, 432 k-points) on 16 vCPUs, summing to 4.4 min.", "r²SCAN+rVV10 relaxation, 3 runs (9 atoms): from 16 s (225 k-points, 6 steps) to 2.2 min (432 k-points, spin-polarised, 5 steps) on 16 vCPUs (AMD EPYC), summing to 3.2 min.", "r²SCAN+rVV10 single point with band energies (9 atoms, 432 k-points, bands at 160 k-points, spin-polarised): 3.5 min on 16 vCPUs (Intel Xeon).", "r²SCAN+rVV10 single point with density of states (9 atoms, 64 k-points, 512-point k-mesh for the density of states, spin-polarised): 40 s on 16 vCPUs (AMD EPYC).", "r²SCAN+rVV10+SOC single point with density of states (9 atoms, 64 k-points, 512-point k-mesh for the density of states): 4.2 min on 16 vCPUs (Intel Xeon).", "Together these used 4.8 vCPU-hours."]}}